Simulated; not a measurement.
{"formula": "MnRhGa2", "space_group": "P4/mmm", "property": "magnetic ground state among collinear orders", "method": {"name": "r²SCAN", "program": "dft", "known_error": "On metals of V to Ni other than oxides and halides in our tests, it told rightly whether a magnet has a net moment or is an antiferromagnet in 82 of 96, made strong magnets' net moments 14% too large on average, and gave moments to 13 of 22 that have no magnetic order. Its competing phases and elements may have used any of our builds. Put on one zero, their energies agreed within 0.13 meV per atom in nine of ten, but about one magnetic run in fifty ended in another state."}, "notes": ["The moments are spins alone, and a site's is that within a sphere whose radius is about 0.4 of its atom's shortest bond.", "Plain r²SCAN's moments in the antiferromagnetic metals that we tested were about right where the measured ones are large, but 1 to 2 μB too high where those are about 2 μB or less. Plain r²SCAN also gives moments, small or large, to many metals that have no magnetic order."], "caution": "Some of these results are doubtful; see the notes after them.", "values": {"magnetic_order": "antiferromagnetic", "kind_of_order_is_decided_in_this_method": true, "net_moment_μB_per_formula_unit": 0.0, "site_moments_μB": {"Mn": [3.56, -3.56], "Ga": [0.06, -0.06, 0.0]}, "list_of_orders": [{"order": "the ground state's order (spins opposed in none of the Mn–Mn pairs at 3.65 Å and half at 3.90 Å)", "energy_meV_per_magnetic_atom": -36}, {"order": "parallel spins", "energy_meV_per_magnetic_atom": 0}, {"order": "spins opposed in all of the Mn–Mn pairs at 3.65 Å and none at 3.90 Å", "energy_meV_per_magnetic_atom": 48}, {"order": "spins opposed in all of the Mn–Mn pairs at 3.65 Å and half at 3.90 Å", "energy_meV_per_magnetic_atom": 68}]}, "structure": {"cell": {"a": 3.899, "c": 3.671}, "sites": [["Mn", "1a", 0, 0, 0], ["Rh", "1c", 0.5, 0.5, 0], ["Ga", "2e", 0, 0.5, 0.5]], "relaxed_in": "r²SCAN", "starting_structure": "a calculated one from the Alexandria database"}, "ground_state": {"method": "r²SCAN", "program": "dft", "energy_above_hull_meV_per_atom": 73}, "notes_on_the_results": {"notes": ["By their coarse meshes of k-points, the list's energies can be several meV off.", "The crystal's relaxation moved far from the starting structure.", "Spins are parallel out to 3.67 Å, and opposed in half of the Mn–Mn pairs at 3.90 Å and in half at 5.35 Å. The spins form alternating (100) layers, 3.9 Å apart.", "This is the lowest state found from ten collinear starts. The list's distances and energies, per Mn, are from rougher runs with fewer k-points, on the structure relaxed from parallel spins. With the two compared states relaxed and with the full k-points, this state lies 35 meV per Mn below parallel spins. The list leaves out further states, from +103 up.", "In its magnetic order, a distortion strains the crystal by up to 0.3%, which is averaged out in the structure that is given."]}}